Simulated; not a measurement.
{"formula": "Sr2MgPd3Zn4", "space_group": "P-4m2", "property": "optical response and colour of a metal", "method": {"name": "r²SCAN", "program": "dft", "known_error": "In our tests on 21 metals, its reflectance near 633 nm missed the measured one by 4 percentage points in the median, but by 19 to 28 in copper, TiN and AuAl₂, and in an earlier test by 38 in VN."}, "notes": ["The spectrum is that of independent particles, without local fields or spin–orbit coupling. The free electrons' damping isn't calculated, but taken as 0.1 eV. The transitions between bands are smeared by 0.1 eV, and their lifetimes, which would smooth peaks and dips, are left out.", "A reflectance is a flat surface's at normal incidence, and the colour is that of its mirror reflection in daylight. They and ε are means over polarisations. The film is free-standing and has that mean ε, and the sunlight is AM1.5G. The sphere is far smaller than the wavelength, and a value for a range is a mean over photon energy.", "The lowest plasmon is taken as the first energy at which ε₁ rises through zero with an ε₂ under 2, or under 5 if that zero is sharp. The strongest peak of energy loss can lie far higher. Over 8 eV ε₁ often grazes zero, so the plasmon can be many eV wide, and another zero could have counted. Its energy hasn't been tested against measurement."], "values": {"unscreened_plasma_energy_of_free_electrons_eV": 5.01, "least_unscreened_plasma_energy_over_polarisations_eV": 4.72, "polarisation_of_plasmon_and_onset": "none, as they are those of the mean ε", "lowest_plasmon_eV": 10.28, "interband_onset_eV": null, "reflectance_percent": {"450 nm": 56, "550 nm": 71, "633 nm": 73, "650 nm": 74}, "permittivity_at_633_nm": {"ε1": -13, "ε2": 11}, "interband_ε2": {"0.5 eV": 81, "0.75 eV": 54, "1 eV": 36, "1.25 eV": 22, "1.5 eV": 19, "2 eV": 10, "3 eV": 6.2, "5 eV": 2.6}, "plasmonic_quality_−ε1/ε2_at_633_nm": 1.2, "colour_CIELAB": {"L*": 87, "a*": -3, "b*": 12, "C*": 12}, "sunlight_absorbed_by_an_opaque_piece_percent": 28, "daylight_through_a_10_nm_film_percent": 39, "width_of_hyperbolic_range_eV": 0.0, "absorption_of_a_small_sphere_in_water_um2_per_um3": {"400 to 700 nm": 31, "700 to 1350 nm": 4.0}, "mean_interband_ε2_from_800_to_2500_nm": 39}, "structure": {"cell": {"a": 4.262, "c": 11.233}, "sites": [["Sr", "2g", 0, 0.5, 0.264], ["Mg", "1a", 0, 0, 0], ["Pd", "1b", 0.5, 0.5, 0], ["Pd", "2g", 0, 0.5, 0.6276], ["Zn", "1c", 0.5, 0.5, 0.5], ["Zn", "1d", 0, 0, 0.5], ["Zn", "2g", 0, 0.5, 0.856]], "relaxed_in": "r²SCAN", "starting_structure": "a calculated one from the Alexandria database"}, "ground_state": {"method": "r²SCAN", "program": "dft", "energy_above_hull_meV_per_atom": 56, "magnetic_order": "none"}, "notes_on_the_results": {"notes": ["The free electrons' plasma energy is 5.01 eV (5.1 across c and 4.7 along c). The mean ε₁ first rises through zero at 6.36 eV, but with an ε₂ of 2.1 that is too damped to count as a plasmon. With such a loss a zero counts only if its width is under a fifth of its energy, and this one's width is 3.88 eV. The lowest zero that is sharp, or has little loss, is the plasmon at 10.28 eV.", "The mean ε₂ of the transitions between bands is already over 1 at 0.3 eV, the lowest energy that is looked at, so no onset is given. A clear window, in which it stays under 1 just above the plasmon, is looked for only where the plasmon lies under 5 eV.", "At 633 nm, depending on the polarisation, it reflects 72% across c and 77% along c, a contrast of 5 points.", "Between 0.5 and 5 eV, a small sphere of it in water absorbs with its most prominent peak at 4.76 eV, where its cross-section for each volume is 148 μm² per μm³ and ε is −2.7 + 2.5i for the polarisation that absorbs most. The sphere's plasmon needs ε₁ near −3.5 and a small ε₂.", "From 6.53 eV to 6.74 eV, ε₁ is negative for one polarisation and positive for another, and that is the widest of several such stretches. But to count as hyperbolic it has to be larger in size than ε₂ in both, and no such range is 0.05 eV wide. Within that stretch it comes nearest at 6.64 eV, where ε is 0.27 + 2.2i across c and −0.09 + 2.2i along c."]}, "run_times": {"this_property": ["r²SCAN single point with independent-particle optics (10 atoms, 294 k-points, 147-point k-mesh for the optics, 154 bands, k·p interpolation between the k-points): 1.8 min on 4 vCPUs (AMD EPYC)."]}}